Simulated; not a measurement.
{"title": "Self-diffusion of Al in PtAl₂, by Al vacancies", "series": ["Guests in PtAl₂, on the Al site"], "method": "Plane-wave PAW DFT in our DFT code, in a neutral periodic cell of the ideal crystal, of fixed size, at 0 K, with no zero-point energy or spin–orbit coupling. The learned potential PET-OMat-S 1.0 proposed starting structures, and gives none of the values. r²SCAN relaxed them with quicker settings: a 2×2×2 k-mesh, a smearing of 0.2 eV, coarser grids, larger cores for a host's late metals, and plane waves that fade out around 390 eV. r²SCAN's energies are single points at those structures, on a 6×6×6 mesh (interpolated from a coarser one) with that cutoff at 570 eV and a search for lower electronic and magnetic states, and are extrapolated from a smearing of 0.1 eV to none. PBEsol, RPBE and optB86b-vdW gave single points on the coarse mesh, with spin only where r²SCAN has moments and with those structures stretched to each one's own lattice, and take r²SCAN's correction for the mesh.", "search": "The potential found 4 forms and tried 26 paths between them. r²SCAN then made 5 relaxations, screened the saddles that could matter by single points, and made 3 climbing-image elastic bands, from bent starts. No saddle's vibrations were calculated. The search allows one vacancy, within 5.4 Å of the guest, and at most one host atom on a wrong site, so it leaves out clusters of vacancies. This is diffusion through the perfect lattice, while in a real film grain boundaries are often much faster.", "definitions": "The guest is one marked atom of the host's. The migration barrier is the highest saddle of the lowest path found on which the guest can travel without end, over the defect's lowest form. The activation energy also has the cost of making the vacancy. A removed host atom goes to a reservoir at either of two limits. Each is where the host meets that pure element (face-centred cubic Pt; face-centred cubic Al) or, if that comes first, where the other element's vacancies cost nothing. Each method has its own limits, which are named as in r²SCAN. These are outer bounds, which ignore antisites, the host's other compounds and any that the guest would form. A relaxation volume is by how much the defect would swell a free crystal, and directions are on the conventional cell's three axes.", "known_errors": "Against measurements, the main method's activation energies with equilibrium vacancies, taken at a pure element's chemical potential or midway between the two and not at these records' narrower limits, were 51% off on average (2.25 eV, and at worst 101% too high, for Mo in MoSi₂) for 10 cases in TiC, ZrC, NbC, NiAl, MoSi₂, TiSi₂, CoSi₂ and TiN, and 9 were too high. That misses our mark for the values. The other functionals erred alike. The cell's size and the search's limits explain a part. The rest, which wasn't tested, is probably that real samples are off stoichiometry, and diffuse by clusters of defects or along boundaries. So diffusion in a real film may be many decades faster. The barrier wasn't checked apart from the other terms. In tests, a final mesh 1.6 times as dense moved 9 barriers by 0.01 eV on average (0.4% of their size, and 0.03 eV at most), and 21 vacancies' formation energies by 0.03 eV on average (1.4% of their size, and 0.13 eV at most). Cells of twice the size moved 14 barriers by 0.09 eV on average (3.0% of their size, and 0.39 eV at most), and 12 vacancies' formation energies by 0.07 eV on average (2.3% of their size, and 0.29 eV at most). VASP in our DFT code's place moved 7 barriers by 0.01 eV on average (0.3% of their size, and 0.02 eV at most), and 4 vacancies' formation energies by 0.01 eV on average (0.3% of their size, and 0.02 eV at most). The search can miss a lower path or form. Of 53 routes that a test searched again, twice as hard and with other potentials, 4 ended with a saddle or a resting form over 0.1 eV lower, and 2 with one that much higher, by up to 23% of the barrier. ", "host": {"name": "PtAl₂", "structure": "fluorite", "space_group": "Fm-3m (225)", "r²SCAN lattice constants, Å": [5.906, 5.906, 5.906], "r²SCAN bulk modulus, GPa": 141, "supercell": "96 sites, at least 11.81 Å from their images", "formation energy, eV per atom": {"r²SCAN": -0.97, "PBEsol": -0.87, "RPBE": -0.88, "optB86b-vdW": -0.88}, "r²SCAN mean Bader charges, e": {"Pt": -4.03, "Al": 2.02}, "r²SCAN chemical potentials, in eV from the pure elements'": {"Pt-rich": {"Pt": 0.0, "Al": -1.45}, "Al-rich": {"Pt": -2.9, "Al": 0.0}}}, "values": {"migration barrier, eV": {"r²SCAN": 1.04, "PBEsol": 0.96, "RPBE": 0.91, "optB86b-vdW": 0.93}, "vacancy's formation energy, eV": {"against pure Al": {"r²SCAN": 2.47, "PBEsol": 2.51, "RPBE": 2.12, "optB86b-vdW": 2.34}, "Pt-rich": {"r²SCAN": 1.02, "PBEsol": 1.21, "RPBE": 0.8, "optB86b-vdW": 1.01}, "Al-rich": {"r²SCAN": 2.47, "PBEsol": 2.51, "RPBE": 2.12, "optB86b-vdW": 2.34}}, "activation energy with equilibrium vacancies, eV": {"Pt-rich": {"r²SCAN": 2.06, "PBEsol": 2.16, "RPBE": 1.71, "optB86b-vdW": 1.94}, "Al-rich": {"r²SCAN": 3.51, "PBEsol": 3.46, "RPBE": 3.03, "optB86b-vdW": 3.27}}, "directions": "That barrier is for travel in all three dimensions.", "agreement": "r²SCAN, PBEsol, RPBE and optB86b-vdW put the migration barrier from 0.91 to 1.04 eV, a spread of 12% of r²SCAN's value."}, "rates": {"about": "Each is log₁₀ of a rate in s⁻¹, as ν exp(−E/kT) with that functional's energy. ν is 4.6 THz, the frequency in a sine-shaped well of the limiting hop's r²SCAN height, length and mass. That leaves out the entropy and the number of equivalent hops, which can add two or more decades, and an error of 0.1 eV is 0.75 decades at 400 °C.", "one vacancy's passages over the highest saddle": {"100 °C": {"r²SCAN": -1.4, "PBEsol": -0.2, "RPBE": 0.4, "optB86b-vdW": 0.1}, "400 °C": {"r²SCAN": 4.9, "PBEsol": 5.5, "RPBE": 5.9, "optB86b-vdW": 5.7}, "800 °C": {"r²SCAN": 7.8, "PBEsol": 8.2, "RPBE": 8.4, "optB86b-vdW": 8.3}}}, "the lowest form, in r²SCAN": {"form": "The guest is on a site of Al, 0.01 Å from its centre. Empty site: Al (2.9 Å from the guest).", "guest's nearest atoms' distances, Å": {"Pt": [2.55, 2.55, 2.56, 2.57], "Al": [2.94, 2.94, 2.94, 2.94, 2.96]}, "guest's Bader charge, e": 1.96, "guest's Bader volume, Å³": 7.2, "guest's moment, μB": 0.0, "relaxation volume, Å³": -5.5, "atoms around the guest (x y z from it, Å)": "Pt -1.47 -1.47 1.47; Pt 1.47 -1.47 -1.47; Pt 1.48 1.49 1.48; Pt -1.48 1.49 -1.48; Al -2.94 -0.01 -0.02; Al -0.02 -0.01 -2.94; Al 0.02 -0.01 2.94; Al 2.94 -0.01 0.02; Al 0.00 2.96 0.00"}, "the highest saddle, in r²SCAN": {"on a hop in which": "an atom of Al moves 2.93 Å", "that atom's nearest atoms' distances, Å": {"Pt": [2.41, 2.41, 3.04, 3.04], "Al": [2.92, 2.93, 2.93, 2.93]}, "guest's nearest atoms' distances, Å": {"Pt": [2.54, 2.55, 2.57, 2.58], "Al": [2.93, 2.94, 2.95, 2.96, 3.0]}, "guest's Bader charge, e": 1.97, "guest's Bader volume, Å³": 7.2, "guest's moment, μB": 0.0, "relaxation volume, Å³": -3.8, "atoms around the guest (x y z from it, Å)": "Pt -1.47 -1.31 1.60; Pt 1.49 -1.45 -1.48; Pt -1.47 1.50 -1.48; Pt 1.49 1.50 1.47; Al -0.01 0.00 -2.93; Al -2.94 0.00 0.00; Al 2.95 0.00 0.02; Al 0.02 2.96 -0.01; Al 0.06 0.08 3.00"}, "path": {"about": "Energies here are r²SCAN's with the quicker settings, over form A, which is the lowest with the final ones. These hops can be repeated without end, and each round advances the guest by 2.09 Å along [1 1 0] on average.", "forms": {"A": {"energy, eV": 0.0, "form": "The guest is on a site of Al, 0.01 Å from its centre. Empty site: Al (2.9 Å from the guest)."}, "B": {"energy, eV": 0.0, "form": "The guest is on a site of Al, 0.03 Å from its centre. Empty site: Al (4.2 Å from the guest)."}}, "hops": [{"from": "A", "to": "B", "in which": "an atom of Al moves 2.93 Å", "top, eV": 1.04}, {"from": "B", "to": "A", "in which": "an atom of Al moves 2.93 Å", "top, eV": 1.04}, {"from": "A", "to": "A", "in which": "the guest moves 2.93 Å", "top, eV": 1.04}]}, "run_times": ["r²SCAN relaxation of the perfect supercell, in our DFT code (96 atoms): 54 s on 16 vCPUs (Intel Xeon).", "r²SCAN single points at the full cutoff, on the fine mesh with a search for lower electronic states, and on the coarse mesh, in our DFT code, 5 runs (95 to 96 atoms): 28 to 35 s each on one H100.", "single points in PBEsol, RPBE, optB86b-vdW, in our DFT code, 3 runs (95 to 96 atoms): 12 to 18 s each on one H100.", "relaxations of a reference crystal or molecule in each functional, in our DFT code, 6 runs (1 to 3 atoms): 6 to 15 s each on 8 vCPUs (AMD EPYC).", "a search for forms and paths with the learned potential PET-OMat-S 1.0, which only proposes structures (95 atoms): 319 s on 8 vCPUs (AMD EPYC).", "a stretch of the search for the lowest path, which is many r²SCAN relaxations and elastic bands, in our DFT code (95 atoms): 46 s on one H100.", "a search for single sites' forms with the learned potential PET-OMat-S 1.0, which only proposes structures (95 atoms): 190 s on 4 vCPUs (Intel Xeon).", "r²SCAN relaxations of one site, in our DFT code (95 atoms): 23 s on 8 vCPUs (AMD EPYC)."]}